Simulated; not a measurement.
{"formula": "BaAg4Ga2", "space_group": "Cmmm", "property": "electric field gradients and quadrupole couplings", "method": {"name": "r²SCAN", "program": "dft", "known_error": "In our tests on 74 crystals, 83 quadrupole couplings of various elements lay typically 10% from the measured ones, and within 25% four times in five, though small ones can be far off."}, "notes": ["The gradients are for atoms at rest. Vzz is the tensor's principal value of largest size. A coupling is the size of eQVzz/h, for the isotope's tabulated quadrupole moment Q (Stone, IAEA, INDC(NDS)-0833, 2021). A site's number counts its element's sites in the structure's order."], "caution": "Some of these results are doubtful; see the notes after them.", "values": {"sites": {"Ba": {"Vzz_1e21_V_per_m2": -1.56, "asymmetry": 0.06, "isotope": "137Ba", "quadrupole_coupling_size_MHz": 8.89, "highest_NQR_line_MHz": 4.45}, "Ag1": {"Vzz_1e21_V_per_m2": -7.3, "asymmetry": 0.2}, "Ag2": {"Vzz_1e21_V_per_m2": -5.88, "asymmetry": 0.63}, "Ga": {"Vzz_1e21_V_per_m2": -1.2, "asymmetry": 0.19, "Vzz_axis": "along a", "isotope": "69Ga", "quadrupole_coupling_size_MHz": 4.98, "highest_NQR_line_MHz": 2.51}}}, "structure": {"cell": {"a": 4.707, "b": 13.682, "c": 4.726}, "sites": [["Ba", "2a", 0, 0, 0], ["Ag", "4i", 0, 0.3105, 0], ["Ag", "4j", 0, 0.1907, 0.5], ["Ga", "4j", 0, 0.4021, 0.5]], "relaxed_in": "r²SCAN", "starting_structure": "a calculated one from the Alexandria database"}, "ground_state": {"method": "r²SCAN", "program": "dft", "energy_above_hull_meV_per_atom": 25, "magnetic_order": "none"}, "notes_on_the_results": {"notes": ["By Löwdin's projections, Ga's p orbital along the axis of Vzz holds 0.89 electrons, and the two across it 0.84 each on average. These counts move charge from anions to cations, so they compare only between sites with like neighbours, and to about 0.03 electron. In our tests an imbalance of under 0.2 electron followed the gradient poorly.", "At Ba, Ag1 and Ag2, a coarser mesh of k-points may change the gradient by up to a quarter, or by 0.04 × 10²¹ V/m² where it is small."]}, "run_times": {"this_property": ["r²SCAN single point with electric field gradients, 2 runs (7 atoms): 12 s (1,200 k-points) and 22 s (2,700 k-points) on 16 vCPUs (AMD EPYC).", "r²SCAN single point (7 atoms, 576 k-points): 50 s on 4 vCPUs (AMD EPYC).", "Together these used 12 vCPU-minutes."]}}